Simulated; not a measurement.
{"formula": "Y2CoPt4Ga3", "space_group": "P-4m2", "property": "plasma frequency and Fermi velocity", "method": {"name": "r²SCAN", "program": "The DFT code and BoltzTraP2 26.3.1", "known_error": "In our tests on 28 metals, its plasma frequencies missed the measured ones by 13% in the median and were mostly too high, most of all in the magnets Fe and FeSn, at 1.7 and 2.6 times the measured."}, "notes": ["BoltzTraP2 interpolated the bands from 1020 irreducible k-points. The sums over the Fermi surface are at 300 K, without spin–orbit coupling. The plasma frequency is Drude's, unscreened. All electrons are taken to have one mean free path λ, which isn't calculated. Correlations that make electrons heavier are left out.", "These are the figures of the magnetic order that is given, and can change much with that order.", "The remaining notes are on the crystal's structure and ground state.", "r²SCAN puts the magnetic metals Cr, Fe and Co too low in energy beside many of their compounds, so one that has been made can seem unstable, most of all where that element is among its competing phases.", "r²SCAN can give a metal moments that are too large, or that the real one lacks, and can choose the wrong order."], "caution": "The crystal's structure or ground state is in some doubt; see the notes after the results.", "values": {"plasma_frequency_eV": 3.36, "rms_fermi_velocity_1e5_m_per_s": 4.09, "resistivity_times_mean_free_path_1e-16_ohm_m2": 19.1, "lowest_plasma_frequency_eV": 1.95, "highest_plasma_frequency_eV": 3.87, "resistivity_times_mean_free_path_along_best_axis_1e-16_ohm_m2": 14.4, "resistivity_times_mean_free_path_along_worst_axis_1e-16_ohm_m2": 53.7}, "structure": {"cell": {"a": 4.077, "c": 10.806}, "sites": [["Y", "2g", 0, 0.5, 0.2446], ["Co", "1a", 0, 0, 0], ["Pt", "1c", 0.5, 0.5, 0.5], ["Pt", "1d", 0, 0, 0.5], ["Pt", "2g", 0, 0.5, 0.8619], ["Ga", "1b", 0.5, 0.5, 0], ["Ga", "2g", 0, 0.5, 0.6358]], "relaxed_in": "r²SCAN", "starting_structure": "a calculated one from the Alexandria database"}, "ground_state": {"method": "r²SCAN", "program": "dft", "energy_above_hull_meV_per_atom": 72, "magnetic_order": "antiferromagnetic", "kind_of_order_is_decided_in_this_method": false}, "notes_on_the_results": {"notes": ["The plasma frequency is 3.87 eV in the ab plane and 1.95 along c, with a root mean square of 3.36. On their own k-mesh, these sums have 0.46 states per eV and atom at the Fermi level.", "The resistivity times λ is 14.4 × 10⁻¹⁶ Ω m² in the ab plane and 53.7 along c, with a harmonic mean of 19.1.", "The remaining notes are on the crystal's structure and ground state.", "The magnetic order is undecided, since the lowest states are too close to rank with confidence."]}, "run_times": {"this_property": ["r²SCAN single point with band energies, 13 runs (20 atoms, 288 k-points, spin-polarised): from 76 s (bands at 40 k-points) to 9.7 min (bands at 320 k-points) on 16 vCPUs (Intel Xeon), summing to 64 min.", "BoltzTraP2, band interpolation and Boltzmann transport, 5 runs (20 atoms, 34 bands): from 8 s (40 irreducible k-points) to 21 s (1,020 irreducible k-points) on 4 vCPUs (AMD EPYC), summing to 61 s.", "Together these used 17 vCPU-hours."]}}